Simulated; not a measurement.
{"formula": "Hf0.481Zr0.519Se2", "space_group": "P-3m1", "property": "random alloy", "of": {"alloy": "Hf1-xZrxSe2", "x": 0.519}, "method": {"name": "r²SCAN+rVV10 on a special quasirandom cell of 81 atoms, at 0 K and without the entropy of mixing; the gap is HSE06's without spin–orbit coupling, self-consistent on one k-point, plus what a dense mesh adds in the end members, and with degenerate band edges averaged", "program": "The DFT code, and icet 4.0 for the arrangement", "known_error": "In our tests on 150 semiconductors to which it gave 1 to 4 eV, HSE06 missed the measured gap by 0.3 eV on average, and was up to about 1 eV too narrow in ionic ones; in 15 alloys, mostly of tetrahedral semiconductors, its bowing was 0.2 eV off on average."}, "notes": ["The gap with spin–orbit coupling is HSE06's, less the 0.16 eV that the coupling takes from the end members' gaps in r²SCAN+rVV10, in proportion.", "The distances are means over each shared site's 6 nearest atoms.", "The formation energy is relative to hcp Hf, ω-Zr (lower in r²SCAN+rVV10 than its usual form) and trigonal Se.", "Our list of phases has no other structure of this formula, so none was compared."], "values": {"band_gap_eV": 1.04, "band_gap_with_spin_orbit_eV": 0.88, "gap_type": "indirect", "valence_top_at": "Γ", "conduction_bottom_at": "L", "least_direct_gap_at_the_points_calculated_eV": 1.97, "bowing_at_this_x_eV": 0.08, "end_members_gaps_in_this_structure_eV": {"HfSe2": 1.16, "ZrSe2": 0.96}, "mixing_energy_meV_per_atom": 0.4, "interaction_parameter_eV_per_shared_site": 0.005, "formation_energy_eV_per_atom": -1.558, "density_g_per_cm3": 6.34, "volume_Å3_per_atom": 25.42, "volume_above_vegards_law_percent": 0.0, "mean_nearest_neighbour_distances_Å": {"Hf–Se": 2.67, "Zr–Se": 2.69}}, "structure": {"cell": {"a": 3.77, "c": 6.194}, "sites": [[{"Hf": 0.481, "Zr": 0.519}, "1a", 0, 0, 0], ["Se", "2d", "1/3", "2/3", 0.2525]], "relaxed_in": "r²SCAN+rVV10", "starting_structure": "one between the relaxed HfSe2 and ZrSe2, both begun in the structure of HfSe2, which is a calculated one from the Materials Project"}, "ground_state": {"method": "r²SCAN+rVV10", "program": "dft", "energy_above_hull_meV_per_atom": 0}, "notes_on_the_results": {"notes": ["The structure is the supercell's average, in HfSe2's symmetry, and the atoms lie up to 0.03 Å from its sites. A learned potential took the relaxation's first steps, and DFT finished it."]}, "run_times": {"this_property": ["r²SCAN+rVV10 single point, 7 runs (3 atoms): from 4 s (196 k-points) to 7 s (216 k-points) on 4 vCPUs, summing to 42 s.", "r²SCAN+rVV10 relaxation, 4 runs (3 atoms): from 8 s (576 k-points, 2 steps) to 17 s (600 k-points, 3 steps) on 4 vCPUs, summing to 48 s.", "r²SCAN+rVV10 relaxation (81 atoms, 2×2×2 k-mesh, 7 steps): 3.6 min on 16 vCPUs (AMD EPYC).", "r²SCAN+rVV10 single point with band energies, 8 runs (3 atoms): from 4 s (27 k-points, bands at 3 k-points) to 12 s (320 k-points, bands at 207 k-points) on 4 vCPUs, summing to 58 s.", "r²SCAN+rVV10 single point with band energies (81 atoms, 1 k-point, bands at 7 k-points): 62 s on 16 vCPUs (AMD EPYC).", "r²SCAN+rVV10+SOC single point with band energies, 3 runs (3 atoms): from 5 s (196 k-points, bands at 10 k-points) to 8 s (27 k-points, bands at 3 k-points) on 4 vCPUs (AMD EPYC), summing to 19 s.", "r²SCAN+rVV10+SOC single point with band energies (3 atoms, 196 k-points, with a search for the band edges over many further k-points): 3 s on 16 vCPUs (AMD EPYC).", "The learned potential PET-MAD, first guess at the structure, which DFT may not use (3 atoms): 14 s on 4 vCPUs (AMD EPYC).", "The learned potential PET-MAD, relaxations of the shaken end members, with the choice of their supercell (81 atoms): 29 s on 4 vCPUs (Intel Xeon).", "HSE06 single point with band energies, 4 runs (3 atoms, bands at 3 k-points): from 10 s (240 k-points) to 16 s (243 k-points) on 16 vCPUs (AMD EPYC), summing to 53 s.", "icet and the learned potential PET-MAD, search for a special quasirandom structure, and its relaxation to start DFT from (81 atoms): 23 s on 4 vCPUs (AMD EPYC).", "HSE06 single point with unfolded bands (81 atoms, 1 k-point, bands at 3 k-points): 33 min on 32 vCPUs (AMD EPYC).", "Together these used 19 vCPU-hours.", "Of these, the runs added for a random alloy's supercell (methods run: r²SCAN+rVV10, a learned potential, HSE06, r²SCAN+rVV10+SOC) used 19 vCPU-hours.", "A calculation may also rest on runs that weren't added for it.", "Its runs, timed or not, include those on its pure end members."]}}